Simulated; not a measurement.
{"material": "amorphous As₅Te₈₀Se₁₅", "nominal_atomic_percent": {"As": 5.0, "Se": 15.0, "Te": 80.0}, "how_its_cells_were_made": "A learned potential (a NEP) cooled 6 melts of about 100 atoms (starting temperature 1200 K) at 0.7 K/ps, under 0.3 GPa, and another, PET-MAD, annealed them. VASP, in r²SCAN+rVV10 without spin, then relaxed each glass's atoms and volume at 0 K. The melts were cooled under a load, which was chosen to bring six trial glasses near their measured densities. So fast a quench leaves more disorder than a real glass has, and the composition may really crystallise or unmix.", "cells": 6, "density": {"method": "The volume that VASP's r²SCAN+rVV10 gave after the learned potential's quench.", "known_error": "It was about 4% under the measured density in 32 chalcogenide glasses and films.", "g_per_cm3": 5.55}, "thermal_conductivity": {"method": "Calculated by the harmonic theory of Allen and Feldman, in r²SCAN+rVV10 without spin, by our plane-wave PAW DFT code. That relaxed each cell's atoms again at its volume, to 0.003 eV/Å, and found its force constants by perturbation theory, at 300 eV and Γ. They were interpolated to 4×4×4 wavevectors, with the long-ranged forces of the Born charges. Those forces are left out in cells 1, 2, 3, 5 and 6, where the filled and empty levels at that k-point, which may be a defect's, lie within 0.5 eV, and the levels there are smeared by 0.05 eV. A mode's diffusivity sums its couplings to the others by the heat flux, and we gave that sum's delta function a Gaussian's standard deviation of 0.25 to 0.27 meV, which is four spacings of the lower half of the modes. The modes have Bose–Einstein statistics, and the structure is frozen at every temperature. Anharmonicity, the long free paths of sound waves, any electrons' heat and a film's interfaces are left out.", "known_error": "It usually reads low, and it failed its check on changes. For about 35 chalcogenide glasses and films at room temperature, it gave a median of about 0.75 of the measured value, and 0.6 to 1.15 for eight in ten. Most bulk selenides read about 0.7, as did Ge₂Sb₂Te₅, the best-measured film, while one laboratory's films and two Te-rich glasses mostly read high. It followed the changes among bulk Ge–Ga–Se glasses, but among like tellurides it did worse than assuming none. Other temperatures are unchecked, and many such glasses soften or crystallise below 600 K.", "numerical_tests": "In tests on about ten chalcogenide cells, another k-point moved the value at 300 K by up to 4%, and the recommended 500 eV by about 1% at most. Leaving out the Born charges' forces lowered it by 2 to 6%. VASP's force constants, with our own sum, gave 7% more in one cell. Twice the atoms moved GeSe₂'s by −1 ± 3%.", "cautions": ["Some of these results are doubtful; see the notes after them."], "at_300_k_w_per_m_k": 0.143, "its_standard_error_over_the_cells": 0.002, "by_cell_at_300_k_w_per_m_k": {"1": 0.146, "2": 0.145, "3": 0.136, "4": 0.145, "5": 0.142, "6": 0.145}, "thermal_diffusivity_at_300_k_mm2_per_s": 0.125, "by_temperature_w_per_m_k": {"100 K": 0.136, "150 K": 0.14, "200 K": 0.142, "250 K": 0.143, "300 K": 0.143, "400 K": 0.144, "500 K": 0.144, "600 K": 0.144}, "notes_on_the_results": {"cautions": ["In cells 1, 2, 5 and 6, some interpolated modes away from Γ are imaginary, and are left out.", "In cell 6, halving or doubling the Gaussian changes the value at 300 K by 16%.", "In cell 6, halving or doubling the Gaussian changes the value at 100 K by 17%."]}}, "minimum_thermal_conductivity": {"method": "Cahill and Pohl's formula, for comparison, with the speeds of sound from Voigt's averages of VASP's r²SCAN+rVV10 elastic constants. For those a learned potential proposed how the ions follow a strain.", "known_error": "It reads high. For about 35 chalcogenides, the value at 300 K was a median 1.3 times the measured one, and 1.1 to 2.1 for eight in ten. Such cells' Young's moduli average about 14% under the measured ones, so the speeds are probably a little low.", "longitudinal_and_transverse_speeds_km_per_s": [2.15, 1.13], "at_300_k_w_per_m_k": 0.23, "at_high_temperature_w_per_m_k": 0.23}, "thermodynamics": {"method": "Our harmonic sums over the same r²SCAN+rVV10 modes of our DFT code, at constant volume.", "known_error": "They weren't checked against measurements. They leave out anharmonicity, expansion, the glass transition and the configurational entropy.", "heat_capacity_j_per_g_k": {"100 K": 0.178, "150 K": 0.195, "200 K": 0.202, "250 K": 0.205, "300 K": 0.207, "400 K": 0.209, "500 K": 0.21, "600 K": 0.211}, "vibrational_entropy_at_300_k_j_per_k_and_mole_of_atoms": 50.8, "zero_point_energy_mev_per_atom": 17.3}, "vibrations": {"method": "Our sums over the same harmonic r²SCAN+rVV10 modes and Allen–Feldman diffusivities of our DFT code, with the cells pooled. A participation ratio is 1 where all atoms share a mode's energy equally.", "known_error": "They weren't checked against measurements. In four cells of various glasses, VASP's wavenumbers agreed within about 5 cm⁻¹ (root mean square). So small a cell describes the lowest band poorly, and overstates a localised mode's participation ratio.", "columns": ["per cent of the modes", "their mean diffusivity in mm²/s", "per cent of the conductivity at 300 K", "their mean participation ratio at Γ", "per cent of the infrared intensity at Γ, by the Born charges of cell 4"], "by_wavenumber_per_cm": {"0 to 20": [4.5, 0.433, 15.9, 0.45, 1.3], "20 to 40": [14.1, 0.254, 29.2, 0.51, 6.4], "40 to 60": [16.5, 0.178, 23.9, 0.49, 10.0], "60 to 80": [16.1, 0.124, 16.2, 0.43, 13.9], "80 to 100": [11.7, 0.078, 7.3, 0.32, 14.9], "100 to 120": [6.5, 0.045, 2.4, 0.15, 18.6], "120 to 140": [6.5, 0.033, 1.7, 0.15, 5.8], "140 to 160": [8.7, 0.03, 2.1, 0.17, 9.4], "160 to 180": [7.6, 0.018, 1.0, 0.11, 7.1], "180 to 200": [3.2, 0.005, 0.1, 0.04, 3.7], "200 to 220": [2.1, 0.002, 0.0, 0.03, 4.4], "220 to 240": [1.1, 0.0, 0.0, 0.03, 2.0], "240 to 260": [1.2, 0.001, 0.0, 0.03, 1.6], "260 to 280": [0.3, 0.001, 0.0, 0.03, 0.9]}}, "run_times": ["r²SCAN+rVV10 relaxation, perturbation theory and Allen–Feldman sums in our DFT code, 5 runs (97 to 102 atoms): 3,041 to 4,104 s each on 16 vCPUs (AMD EPYC).", "r²SCAN+rVV10 relaxation, perturbation theory with a field and Allen–Feldman sums in our DFT code (102 atoms): 3,589 s on 16 vCPUs (AMD EPYC)."]}